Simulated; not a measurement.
{"formula": "Hg2WO4", "space_group": "C2/c", "property": "dielectric response", "method": {"name": "r²SCAN perturbation theory, at 0 K", "program": "dft", "known_error": "In our tests against measurements, in r²SCAN, electronic permittivities over 5, in transition metals' compounds, were typically 16% too high (12 crystals), and static ones under 20 in those compounds were 13% off (10, mostly measured at room temperature)."}, "notes": ["The indices and the reflectance, at normal incidence, hold well below the gap and above the vibrations, and the polarisability is by Clausius and Mossotti's relation. A single permittivity is a mean over directions, and the single index and the reflectance follow from the mean electronic permittivity. The principal indices are listed lowest first, and the birefringence is their spread.", "Tensors have x along a and y in the plane of a and b, and a Born tensor is that of the atom at its site's listed position, with a row for each direction of the field. An element's sites are numbered in the structure's order.", "The listed frequencies are harmonic, at Γ and transverse, with each degenerate set given once. Stability away from Γ wasn't calculated.", "The values leave out spin–orbit coupling.", "The remaining notes are on the crystal's structure and ground state.", "The gap in r²SCAN is typically 20 to 30% too narrow, by our tests."], "caution": "Some of these results are doubtful; see the notes after them.", "values": {"static_permittivity": 16.0, "electronic_permittivity": 5.66, "ionic_permittivity": 10.3, "refractive_index": 2.38, "principal_refractive_indices": [2.155, 2.275, 2.676], "birefringence": 0.521, "reflectance_below_the_gap": 0.167, "electronic_polarisability_Å3_per_formula_unit": 16.7, "static_permittivity_tensor": [[17.0, 0, -1.4], [0, 13.0, 0], [-1.4, 0, 18.0]], "electronic_permittivity_tensor": [[5.77, 0, 0.91], [0, 4.64, 0], [0.91, 0, 6.56]], "born_charges_e": [{"site": "Hg", "mean": 1.92, "tensor": [[2.13, -0.25, 0.5], [-0.13, 1.59, 0.03], [0.85, -0.18, 2.04]]}, {"site": "W", "mean": 6.38, "tensor": [[6.59, 0, 0.46], [0, 5.09, 0], [-0.97, 0, 7.45]]}, {"site": "O1", "mean": -2.85, "tensor": [[-2.21, 0.58, -1.18], [0.39, -1.72, -0.62], [-1.13, -0.62, -4.61]]}, {"site": "O2", "mean": -2.26, "tensor": [[-3.22, 1.24, 0.44], [1.14, -2.42, -0.44], [0.77, -0.9, -1.16]]}], "infrared_active_frequencies_cm-1": [45, 52, 71, 71, 125, 166, 182, 199, 251, 271, 353, 373, 377, 415, 573, 696, 796, 893], "permittivity_that_each_adds": [0.64, 0.65, 1.31, 1.88, 1.34, 0.22, 0.03, 0.03, 1.11, 0.12, 0.4, 0.02, 0.43, 0.1, 1.41, 0.17, 0.39, 0.07], "other_optical_frequencies_cm-1": [44, 52, 53, 62, 65, 99, 155, 155, 184, 190, 203, 264, 307, 308, 363, 458, 490, 672, 693, 815, 909], "highest_polar_longitudinal_frequency_cm-1": 919}, "structure": {"cell": {"a": 8.793, "b": 11.67, "c": 4.934, "beta": 114.98}, "sites": [["Hg", "8f", 0.1416, 0.1109, 0.4785], ["W", "4e", 0, 0.5981, 0.25], ["O", "8f", 0.1328, 0.4514, 0.1496], ["O", "8f", 0.1426, 0.3075, 0.7018]], "relaxed_in": "r²SCAN", "starting_structure": "a calculated one from the Materials Project"}, "ground_state": {"method": "r²SCAN", "program": "dft", "energy_above_hull_meV_per_atom": 0, "magnetic_order": "none"}, "notes_on_the_results": {"notes": ["The k-mesh may be coarse for the vibrations. It wasn't refined further, since a small error in their forces would change the static permittivity by under 4%.", "Light that passes straight through the layers has indices of 2.275 and 2.676, which differ by 0.400.", "For a field straight across the layers the static permittivity is 13.0. Of the 10.3 that the ions add to the mean permittivity, 1.88 comes from the vibration at 71 cm⁻¹ (kinetic energy 45% Hg, 39% W and 16% O), 1.41 from that at 573 cm⁻¹ (90% O) and 1.34 from that at 125 cm⁻¹ (40% O, 31% W and 29% Hg). The lowest vibration that adds 0.1 or more is at 45 cm⁻¹ (92% Hg), and adds 0.64. The polar vibrations' mean frequency, weighted by what each adds and taken over inverse squares, is 88 cm⁻¹.", "The lowest optical vibration's kinetic energy is 90% Hg, and the highest one's 96% O.", "The structure's symmetry forbids piezoelectricity.", "The remaining notes are on the crystal's structure and ground state.", "An estimate puts this formula's other structure higher. It rests on a stored DFT result in the DFT code's r²SCAN+rVV10, shifted by a fit to the scale of the DFT code's r²SCAN. Only the shift depends on a structure that a learned potential relaxed."]}, "run_times": {"this_property": ["r²SCAN DFPT Γ-point phonons, permittivity and Born charges with their ground state (14 atoms, 72 k-points, further k-points of its own for the field's response): 66 s on 16 vCPUs (AMD EPYC)."]}}